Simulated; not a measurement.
{"formula": "Sr3Zn4", "space_group": "Immm", "property": "optical response and colour of a metal", "method": {"name": "r²SCAN", "program": "dft", "known_error": "In our tests on 21 metals, its reflectance near 633 nm missed the measured one by 4 percentage points in the median, but by 19 to 28 in copper, TiN and AuAl₂, and in an earlier test by 38 in VN."}, "notes": ["The spectrum is that of independent particles, without local fields or spin–orbit coupling. The free electrons' damping isn't calculated, but taken as 0.1 eV. The transitions between bands are smeared by 0.1 eV, and their lifetimes, which would smooth peaks and dips, are left out.", "A reflectance is a flat surface's at normal incidence, and the colour is that of its mirror reflection in daylight. They and ε are means over polarisations. The film is free-standing and has that mean ε, and the sunlight is AM1.5G. The sphere is far smaller than the wavelength, and a value for a range is a mean over photon energy.", "The lowest plasmon is taken as the first energy at which ε₁ rises through zero with an ε₂ under 2, or under 5 if that zero is sharp. The strongest peak of energy loss can lie far higher. Over 8 eV ε₁ often grazes zero, so the plasmon can be many eV wide, and another zero could have counted. Its energy hasn't been tested against measurement."], "caution": "The crystal's structure or ground state is in some doubt; see the notes after the results.", "values": {"unscreened_plasma_energy_of_free_electrons_eV": 4.06, "least_unscreened_plasma_energy_over_polarisations_eV": 3.37, "polarisation_of_plasmon_and_onset": "along a", "lowest_plasmon_eV": 10.04, "interband_onset_eV": null, "reflectance_percent": {"450 nm": 63, "550 nm": 66, "633 nm": 71, "650 nm": 71}, "permittivity_at_633_nm": {"ε1": -11, "ε2": 8.1}, "interband_ε2": {"0.5 eV": 75, "0.75 eV": 41, "1 eV": 26, "1.25 eV": 19, "1.5 eV": 17, "2 eV": 7.5, "3 eV": 3.0, "5 eV": 3.0}, "plasmonic_quality_−ε1/ε2_at_633_nm": 1.3, "colour_CIELAB": {"L*": 86, "a*": 0, "b*": 4, "C*": 4}, "sunlight_absorbed_by_an_opaque_piece_percent": 30, "daylight_through_a_10_nm_film_percent": 45, "width_of_hyperbolic_range_eV": 0.0, "absorption_of_a_small_sphere_in_water_um2_per_um3": {"400 to 700 nm": 41, "700 to 1350 nm": 5.7}, "mean_interband_ε2_from_800_to_2500_nm": 31}, "structure": {"cell": {"a": 4.557, "b": 4.462, "c": 19.8}, "sites": [["Sr", "2a", 0, 0, 0], ["Sr", "4j", 0.5, 0, 0.1832], ["Zn", "4i", 0, 0, 0.4361], ["Zn", "4j", 0.5, 0, 0.3699]], "relaxed_in": "r²SCAN", "starting_structure": "a guess, made by putting other elements into another crystal's structure, and relaxing or resizing it with learned potentials"}, "ground_state": {"method": "r²SCAN", "program": "dft", "energy_above_hull_meV_per_atom": 2, "magnetic_order": "none"}, "notes_on_the_results": {"notes": ["The free electrons' plasma energy is 4.06 eV (4.6 along a, 4.1 along b and 3.4 along c). The plasmon is given for light polarised along a, where the crystal conducts best. With the transitions between bands, the lowest plasmon lies at 10.04 eV, where that polarisation's ε₁ rises through zero and ε₂, with the free electrons' part, is 0.36.", "Up to 8 eV, the mean ε₂ of the transitions between bands has a local peak of 3.8 at 3.4 eV. For light polarised along a, the ε₂ of the transitions between bands is already over 1 at 0.3 eV, the lowest energy that is looked at, so no onset is given. A clear window, in which it stays under 1 just above the plasmon, is looked for only where the plasmon lies under 5 eV.", "At 633 nm, by axis, ε is −14 + 6.9i along a, −6.1 + 7.4i along b and −11 + 9.9i along c. Depending on the polarisation, it reflects 81% along a, 60% along b and 71% along c, a contrast of 21 points.", "Between 0.5 and 5 eV, a small sphere of it in water absorbs with its most prominent peak at 3.37 eV, where its cross-section for each volume is 103 μm² per μm³ and ε is −3.4 + 1.9i for the polarisation that absorbs most. The sphere's plasmon needs ε₁ near −3.5 and a small ε₂.", "From 3.96 eV to 5.93 eV, ε₁ is negative for one polarisation and positive for another. But to count as hyperbolic it has to be larger in size than ε₂ in both, and no such range is 0.05 eV wide. Within that stretch it comes nearest at 5.36 eV, where ε is −1.0 + 3.8i along a, 0.74 + 3.5i along b and −0.54 + 2.4i along c.", "The remaining notes are on the crystal's structure and ground state.", "Learned potentials relaxed some other structures of this formula and put them higher, and DFT didn't calculate them, so one may still be lower."]}, "run_times": {"this_property": ["r²SCAN single point with independent-particle optics (7 atoms, 320 k-points, 70 empty bands): 20 min on 4 vCPUs (AMD EPYC)."]}}